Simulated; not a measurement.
{"series": "Scattering at the faces of Rh (fcc), with a thin quenched layer of Al2O3", "what_changes": "the face", "about": "These values are gathered from the members' own records, and the series may have further members that aren't given here. A pair of members is compared in the methods that have both. The methods disagree on it if two put it in opposite orders, each by more than any stated margin, and it's otherwise too close to tell if one is within that margin. Signs are counted likewise. A percentage is null where the mean size is within the margin. Agreement between methods doesn't show that they're right.", "quantities": [{"quantity": "drift_lost", "methods_and_checks": ["Plane-wave PAW DFT in the DFT code gave the probabilities with which the face reflects each Bloch state at the Fermi level of a half-infinite crystal into each other one. Boltzmann's equation then gave what that costs a current along the face, with the crystal's own band velocities and one mean free path for all states. Nothing is fitted. Structures were relaxed in r²SCAN (with rVV10 under a sheet), in cells about 1 nm wide, but for steps and ordered layers. A learned potential first relaxed any defects and roughness, and annealed or melted any cover that was laid at random, which may have ordered. All methods share those structures. Faces and their endings were chosen by their geometry, and not by their energies. drift_lost is 0 for a face that keeps every electron's velocity along it, and 1 for a diffuse one, and it passes 1 where electrons are turned back. One minus it is the specularity that gives a thick film the same resistivity under Fuchs' boundary condition on this crystal's own Fermi surface. That isn't the one that the free-electron formula would fit, nor the share that keeps its wavevector. The added resistivity times the thickness is for one such face on a film that is much thicker than the mean free path, and doesn't depend on that path. Both are means over the current's directions in the face, unless one is named. A point defect's cross-section is the rise in drift_lost over the flat bare face's, times the area for each defect. The atoms are frozen. Left out are roughness on scales beyond the cell, any conduction by surface states or by a covering layer itself, collisions while an electron lingers at the face, and a thin film's own quantised bands. This method missed its lab check. The main method differed from 14 measured rises in resistivity of thin single-crystal films, of 6 elemental metals, by a factor of 1.8 on average (all too low), with a guessed roughness or cover and the other face diffuse. In the one magnet it was over fourfold too low. It differed from 12 measured effects of covering or roughening a face by a factor of 2.0 on average, and on differences between one metal's covers did hardly better than predicting none. Nearly all of those measurements are from one laboratory. No compound has a firm check. Earlier calculations of scattering at faces missed too. For adsorbates in eight small cells, a cutoff of 570 eV, a thicker slab and a denser self-consistent mesh each moved drift_lost by at most 1.5%, four times the summed k-points by at most 3% (but one bare face's by 7%), and a deeper and finer relaxation by at most 6%. Cells 1.5 times as wide moved it by at most 3% for four rough faces and by +13% for an oxidised one, and raised four lone adsorbates' cross-sections by 0 to 23%. A smearing of 0.2 eV can itself change a face's reflections. Quantum wave packets, in tight-binding models fitted to DFT, were run on wide unrelaxed films 4 to 10 nm thick, with a lifetime of 15 fs. Their rise over the bulk's resistivity was the following multiple of this model's for the same finite film: 1.07 to 1.4 for rough Cu(111) and Cu(100), 1.4 to 1.6 for rough Rh(111), 1.6 to 2.4 for rough Mo(100), 0.8 to 0.9 for flat Cu(111), 1.2 to 1.3 for flat Rh(111), and 1.6 to 1.9 for flat Mo(100). On flat Cu(100) they gave a rise of 2 to 4%, where this model gives under 0.5%."], "members": [{"member": "Rh(111)", "r²SCAN": 0.823, "PBEsol": 0.821, "LAK": 0.845}, {"member": "Rh(100)", "r²SCAN": 0.701, "PBEsol": 0.683, "LAK": 0.723}, {"member": "Rh(110)", "r²SCAN": 0.746, "PBEsol": 0.736, "LAK": 0.756}], "agreement": {"margin": 0.02, "all methods": {"on_each_member's_sign": {"agree": 3, "disagree": 0}, "on_each_pair's_order": {"agree": 3, "disagree": 0}}, "PBEsol against r²SCAN": {"on_each_member's_sign": {"agree": 3, "disagree": 0}, "on_each_pair's_order": {"agree": 3, "disagree": 0}, "mean_difference": -0.01, "mean_absolute_difference_as_percent_of_the_mean_size": 1.3, "mean_absolute_difference_in_changes_between_members_as_percent_of_their_mean_size": 13.1}, "LAK against r²SCAN": {"on_each_member's_sign": {"agree": 3, "disagree": 0}, "on_each_pair's_order": {"agree": 3, "disagree": 0}, "mean_difference": 0.018, "mean_absolute_difference_as_percent_of_the_mean_size": 2.4, "mean_absolute_difference_in_changes_between_members_as_percent_of_their_mean_size": 9.8}}}, {"quantity": "one face's added resistivity times the film's thickness, in µΩ cm nm", "methods_and_checks": ["Plane-wave PAW DFT in the DFT code gave the probabilities with which the face reflects each Bloch state at the Fermi level of a half-infinite crystal into each other one. Boltzmann's equation then gave what that costs a current along the face, with the crystal's own band velocities and one mean free path for all states. Nothing is fitted. Structures were relaxed in r²SCAN (with rVV10 under a sheet), in cells about 1 nm wide, but for steps and ordered layers. A learned potential first relaxed any defects and roughness, and annealed or melted any cover that was laid at random, which may have ordered. All methods share those structures. Faces and their endings were chosen by their geometry, and not by their energies. drift_lost is 0 for a face that keeps every electron's velocity along it, and 1 for a diffuse one, and it passes 1 where electrons are turned back. One minus it is the specularity that gives a thick film the same resistivity under Fuchs' boundary condition on this crystal's own Fermi surface. That isn't the one that the free-electron formula would fit, nor the share that keeps its wavevector. The added resistivity times the thickness is for one such face on a film that is much thicker than the mean free path, and doesn't depend on that path. Both are means over the current's directions in the face, unless one is named. A point defect's cross-section is the rise in drift_lost over the flat bare face's, times the area for each defect. The atoms are frozen. Left out are roughness on scales beyond the cell, any conduction by surface states or by a covering layer itself, collisions while an electron lingers at the face, and a thin film's own quantised bands. This method missed its lab check. The main method differed from 14 measured rises in resistivity of thin single-crystal films, of 6 elemental metals, by a factor of 1.8 on average (all too low), with a guessed roughness or cover and the other face diffuse. In the one magnet it was over fourfold too low. It differed from 12 measured effects of covering or roughening a face by a factor of 2.0 on average, and on differences between one metal's covers did hardly better than predicting none. Nearly all of those measurements are from one laboratory. No compound has a firm check. Earlier calculations of scattering at faces missed too. For adsorbates in eight small cells, a cutoff of 570 eV, a thicker slab and a denser self-consistent mesh each moved drift_lost by at most 1.5%, four times the summed k-points by at most 3% (but one bare face's by 7%), and a deeper and finer relaxation by at most 6%. Cells 1.5 times as wide moved it by at most 3% for four rough faces and by +13% for an oxidised one, and raised four lone adsorbates' cross-sections by 0 to 23%. A smearing of 0.2 eV can itself change a face's reflections. Quantum wave packets, in tight-binding models fitted to DFT, were run on wide unrelaxed films 4 to 10 nm thick, with a lifetime of 15 fs. Their rise over the bulk's resistivity was the following multiple of this model's for the same finite film: 1.07 to 1.4 for rough Cu(111) and Cu(100), 1.4 to 1.6 for rough Rh(111), 1.6 to 2.4 for rough Mo(100), 0.8 to 0.9 for flat Cu(111), 1.2 to 1.3 for flat Rh(111), and 1.6 to 1.9 for flat Mo(100). On flat Cu(100) they gave a rise of 2 to 4%, where this model gives under 0.5%."], "members": [{"member": "Rh(111)", "r²SCAN": 4.27, "PBEsol": 4.29, "LAK": 4.37}, {"member": "Rh(100)", "r²SCAN": 4.67, "PBEsol": 4.58, "LAK": 4.77}, {"member": "Rh(110)", "r²SCAN": 4.46, "PBEsol": 4.42, "LAK": 4.49}], "agreement": {"margin": 0.3, "all methods": {"on_each_member's_sign": {"agree": 3, "disagree": 0}, "on_each_pair's_order": {"agree": 0, "disagree": 0, "too_close_to_tell": 3}}, "PBEsol against r²SCAN": {"on_each_member's_sign": {"agree": 3, "disagree": 0}, "on_each_pair's_order": {"agree": 0, "disagree": 0, "too_close_to_tell": 3}, "mean_difference": -0.0367, "mean_absolute_difference_as_percent_of_the_mean_size": 1.1, "mean_absolute_difference_in_changes_between_members_as_percent_of_their_mean_size": null}, "LAK against r²SCAN": {"on_each_member's_sign": {"agree": 3, "disagree": 0}, "on_each_pair's_order": {"agree": 1, "disagree": 0, "too_close_to_tell": 2}, "mean_difference": 0.0767, "mean_absolute_difference_as_percent_of_the_mean_size": 1.7, "mean_absolute_difference_in_changes_between_members_as_percent_of_their_mean_size": null}}}]}